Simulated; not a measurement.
{"formula": "MgTa2O6", "space_group": "P321", "property": "infrared spectrum", "method": {"name": "r²SCAN, from the harmonic vibrations at Γ and the Born charges", "program": "dft", "known_error": "In our tests of r²SCAN on 200 measured infrared and Raman lines of 41 crystals, half of the frequencies were within 1.6% and nine in ten within 7%, soft ones worst, but no intensity was compared with a measurement."}, "notes": ["By symmetry, the optical modes are 12A1, seen in Raman spectra alone; 14A2, seen in infrared spectra alone; and 26E, seen in both Raman and infrared spectra.", "Only a few kinds of bond are examined in naming a mode's motion, so it may also stretch others.", "The lines are at their harmonic, transverse frequencies. Stability away from Γ wasn't calculated. Intensities are areas, averaged over directions and for a mole of the formula as it's written. A relative one has the largest as 100, and is null where symmetry forbids the line. Brackets give the direction of the field that is absorbed. Only the main shares of the kinetic energy are given.", "The values leave out spin–orbit coupling.", "The remaining notes are on the crystal's structure and ground state.", "In a wide-gap oxide of Ti, V, Nb, Ta, Mo or W, the gap in r²SCAN is typically 0 to 15% below the measured edge of absorption, by our tests."], "caution": "Some of these results are doubtful; see the notes after them.", "structure": {"cell": {"a": 8.681, "c": 4.549}, "sites": [["Mg", "1a", 0, 0, 0], ["Mg", "2d", "1/3", "2/3", 0.4937], ["Ta", "3e", 0.636, 0, 0], ["Ta", "3f", 0.301, 0, 0.5], ["O", "6g", 0.1017, 0.5414, 0.7379], ["O", "6g", 0.1095, 0.8793, 0.7647], ["O", "6g", 0.2109, 0.779, 0.2584]], "relaxed_in": "r²SCAN", "starting_structure": "a calculated one from the Alexandria database"}, "values": {"infrared_active_lines": 40, "strongest_line_cm-1": 283, "its_intensity_km_per_mol": 1589, "total_intensity_km_per_mol": 13222, "highest_polar_longitudinal_frequency_cm-1": 854, "lines": [{"frequency_cm-1": 72, "symmetry": "A2 (∥ c)", "relative_intensity": 5, "raman_active": false, "kinetic_energy": "Ta 96%"}, {"frequency_cm-1": 104, "symmetry": "A1", "relative_intensity": null, "raman_active": true, "kinetic_energy": "Ta 96%"}, {"frequency_cm-1": 122, "symmetry": "E (⊥ c)", "relative_intensity": 0, "raman_active": true, "kinetic_energy": "Ta 83%"}, {"frequency_cm-1": 132, "symmetry": "E (⊥ c)", "relative_intensity": 0, "raman_active": true, "kinetic_energy": "Ta 85%"}, {"frequency_cm-1": 148, "symmetry": "E (⊥ c)", "relative_intensity": 2, "raman_active": true, "kinetic_energy": "Ta 85%"}, {"frequency_cm-1": 150, "symmetry": "A2 (∥ c)", "relative_intensity": 22, "raman_active": false, "kinetic_energy": "Ta 53%, Mg 26%, O 21%"}, {"frequency_cm-1": 153, "symmetry": "E (⊥ c)", "relative_intensity": 0, "raman_active": true, "kinetic_energy": "Ta 89%"}, {"frequency_cm-1": 173, "symmetry": "A2 (∥ c)", "relative_intensity": 82, "raman_active": false, "kinetic_energy": "Ta 47%, O 46%"}, {"frequency_cm-1": 198, "symmetry": "E (⊥ c)", "relative_intensity": 0, "raman_active": true, "kinetic_energy": "Ta 91%"}, {"frequency_cm-1": 208, "symmetry": "A1", "relative_intensity": null, "raman_active": true, "kinetic_energy": "Ta 76%"}, {"frequency_cm-1": 223, "symmetry": "A2 (∥ c)", "relative_intensity": 35, "raman_active": false, "kinetic_energy": "Ta 76%, O 24%"}, {"frequency_cm-1": 240, "symmetry": "A1", "relative_intensity": null, "raman_active": true, "kinetic_energy": "Mg 44%, O 43%"}, {"frequency_cm-1": 249, "symmetry": "E (⊥ c)", "relative_intensity": 98, "raman_active": true, "kinetic_energy": "O 84%"}, {"frequency_cm-1": 256, "symmetry": "E (⊥ c)", "relative_intensity": 2, "raman_active": true, "kinetic_energy": "O 93%"}, {"frequency_cm-1": 259, "symmetry": "A2 (∥ c)", "relative_intensity": 1, "raman_active": false, "kinetic_energy": "O 79%"}, {"frequency_cm-1": 283, "symmetry": "E (⊥ c)", "relative_intensity": 100, "raman_active": true, "kinetic_energy": "O 84%"}, {"frequency_cm-1": 295, "symmetry": "A2 (∥ c)", "relative_intensity": 44, "raman_active": false, "kinetic_energy": "Mg 70%, O 27%"}, {"frequency_cm-1": 295, "symmetry": "E (⊥ c)", "relative_intensity": 0, "raman_active": true, "kinetic_energy": "O 92%"}, {"frequency_cm-1": 313, "symmetry": "A1", "relative_intensity": null, "raman_active": true, "kinetic_energy": "O 65%, Mg 34%"}, {"frequency_cm-1": 317, "symmetry": "A2 (∥ c)", "relative_intensity": 1, "raman_active": false, "kinetic_energy": "O 75%, Mg 18%"}, {"frequency_cm-1": 349, "symmetry": "E (⊥ c)", "relative_intensity": 1, "raman_active": true, "kinetic_energy": "O 69%, Mg 28%"}, {"frequency_cm-1": 350, "symmetry": "A2 (∥ c)", "relative_intensity": 0, "raman_active": false, "kinetic_energy": "O 49%, Mg 36%"}, {"frequency_cm-1": 353, "symmetry": "E (⊥ c)", "relative_intensity": 6, "raman_active": true, "kinetic_energy": "Mg 55%, O 36%"}, {"frequency_cm-1": 359, "symmetry": "A1", "relative_intensity": null, "raman_active": true, "kinetic_energy": "O 92%"}, {"frequency_cm-1": 371, "symmetry": "E (⊥ c)", "relative_intensity": 44, "raman_active": true, "kinetic_energy": "Mg 50%, O 48%"}, {"frequency_cm-1": 378, "symmetry": "E (⊥ c)", "relative_intensity": 0, "raman_active": true, "kinetic_energy": "Mg 47%, O 45%"}, {"frequency_cm-1": 390, "symmetry": "E (⊥ c)", "relative_intensity": 9, "raman_active": true, "kinetic_energy": "O 76%, Mg 20%"}, {"frequency_cm-1": 404, "symmetry": "E (⊥ c)", "relative_intensity": 2, "raman_active": true, "kinetic_energy": "O 88%"}, {"frequency_cm-1": 409, "symmetry": "A2 (∥ c)", "relative_intensity": 2, "raman_active": false, "kinetic_energy": "O 92%"}, {"frequency_cm-1": 423, "symmetry": "E (⊥ c)", "relative_intensity": 0, "raman_active": true, "kinetic_energy": "O 93%"}, {"frequency_cm-1": 424, "symmetry": "A1", "relative_intensity": null, "raman_active": true, "kinetic_energy": "O 99%", "motion": "stretches Ta–O"}, {"frequency_cm-1": 425, "symmetry": "A2 (∥ c)", "relative_intensity": 8, "raman_active": false, "kinetic_energy": "O 85%"}, {"frequency_cm-1": 437, "symmetry": "E (⊥ c)", "relative_intensity": 0, "raman_active": true, "kinetic_energy": "O 97%"}, {"frequency_cm-1": 451, "symmetry": "E (⊥ c)", "relative_intensity": 11, "raman_active": true, "kinetic_energy": "O 81%, Mg 18%"}, {"frequency_cm-1": 463, "symmetry": "A1", "relative_intensity": null, "raman_active": true, "kinetic_energy": "O 99%"}, {"frequency_cm-1": 469, "symmetry": "A2 (∥ c)", "relative_intensity": 68, "raman_active": false, "kinetic_energy": "O 96%", "motion": "stretches Ta–O"}, {"frequency_cm-1": 480, "symmetry": "E (⊥ c)", "relative_intensity": 13, "raman_active": true, "kinetic_energy": "O 77%, Mg 22%"}, {"frequency_cm-1": 483, "symmetry": "E (⊥ c)", "relative_intensity": 35, "raman_active": true, "kinetic_energy": "O 87%"}, {"frequency_cm-1": 486, "symmetry": "A1", "relative_intensity": null, "raman_active": true, "kinetic_energy": "O 97%"}, {"frequency_cm-1": 523, "symmetry": "A2 (∥ c)", "relative_intensity": 24, "raman_active": false, "kinetic_energy": "O 94%", "motion": "stretches Ta–O"}, {"frequency_cm-1": 528, "symmetry": "A1", "relative_intensity": null, "raman_active": true, "kinetic_energy": "O 98%", "motion": "stretches Ta–O"}, {"frequency_cm-1": 531, "symmetry": "E (⊥ c)", "relative_intensity": 45, "raman_active": true, "kinetic_energy": "O 97%", "motion": "stretches Ta–O"}, {"frequency_cm-1": 589, "symmetry": "E (⊥ c)", "relative_intensity": 66, "raman_active": true, "kinetic_energy": "O 96%", "motion": "stretches Ta–O"}, {"frequency_cm-1": 595, "symmetry": "A2 (∥ c)", "relative_intensity": 43, "raman_active": false, "kinetic_energy": "O 96%", "motion": "stretches Ta–O"}, {"frequency_cm-1": 625, "symmetry": "A1", "relative_intensity": null, "raman_active": true, "kinetic_energy": "O 96%", "motion": "stretches Ta–O"}, {"frequency_cm-1": 639, "symmetry": "E (⊥ c)", "relative_intensity": 34, "raman_active": true, "kinetic_energy": "O 97%", "motion": "stretches Ta–O"}, {"frequency_cm-1": 651, "symmetry": "E (⊥ c)", "relative_intensity": 24, "raman_active": true, "kinetic_energy": "O 96%", "motion": "stretches Ta–O"}, {"frequency_cm-1": 682, "symmetry": "A1", "relative_intensity": null, "raman_active": true, "kinetic_energy": "O 97%", "motion": "stretches Ta–O"}, {"frequency_cm-1": 702, "symmetry": "A2 (∥ c)", "relative_intensity": 1, "raman_active": false, "kinetic_energy": "O 92%", "motion": "stretches Ta–O"}, {"frequency_cm-1": 847, "symmetry": "E (⊥ c)", "relative_intensity": 0, "raman_active": true, "kinetic_energy": "O 96%", "motion": "stretches Ta–O"}, {"frequency_cm-1": 854, "symmetry": "E (⊥ c)", "relative_intensity": 0, "raman_active": true, "kinetic_energy": "O 95%", "motion": "stretches Ta–O"}, {"frequency_cm-1": 892, "symmetry": "A1", "relative_intensity": null, "raman_active": true, "kinetic_energy": "O 99%", "motion": "stretches Ta–O"}]}, "ground_state": {"method": "r²SCAN", "program": "dft", "energy_above_hull_meV_per_atom": 20, "magnetic_order": "none"}, "notes_on_the_results": {"notes": ["The second strongest line, at 249 cm⁻¹, is 98% as strong as the strongest, so a small error could make them change places.", "The Born charges, as means over directions and each element's atoms, are 2.29 for Mg, 6.96 for Ta and −2.70 for O. A line's dipole needn't follow from the mean Born charges, since their principal values run from −5.15 to −1.28 for O.", "The remaining notes are on the crystal's structure and ground state.", "The crystal lies 20 meV per atom above another structure of this formula, one built by analogy with a form of CdTa₂O₆, in space group Pbcn.", "Another structure of this formula, a measured one (COD 2002433) in space group P4_2/mnm, lies 14 meV per atom below the crystal."]}, "run_times": {"this_property": ["r²SCAN DFPT Γ-point phonons, permittivity and Born charges with their ground state (27 atoms, 36 k-points, further k-points of its own for the field's response): 73 s on 16 vCPUs (AMD EPYC)."]}}